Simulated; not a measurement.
{"material": "amorphous Al₈₇Hf₁₃ oxide", "family": "amorphous high-κ oxides", "design": {"base": "Al", "second": "Hf", "second_percent": 13, "third": null, "third_percent": 0, "fourth": null, "fourth_percent": 0, "nitrogen": 0}, "nominal_atomic_percent": {"Al": 33.92, "Hf": 5.07, "O": 61.01}, "method": "The learned potential PET-MAD-S 1.6 cooled 6 melts of about 100 atoms (starting temperature 3000 to 3300 K) at 67 to 73 K/ps, with its pressure corrected to DFT's, to 45% of their starting temperature, and then to 300 K in a few ps. r²SCAN+rVV10 then relaxed each glass's atoms and volume at 0 K. Springs kept the hot anions from pairing. So fast a quench leaves more disorder than a real glass has, and the composition may really crystallise or unmix. VASP then calculated the cells in r²SCAN+rVV10 at one k-point, without spin. A cell counts as relaxed if no force is over 0.15 eV/Å. A learned potential proposes how the ions follow a strain or a field, and directions in which it slides are pinned. That can leave one cell's modulus a fifth too high. The moduli are Voigt's averages, an upper bound. Neighbours are counted within 1.32 times the cation's usual distance to its three nearest anions, and their means are over the cations. The mean bond length averages each kind of bond's median. The formation energy is from the elements' crystals and molecules, whose runs had their own cutoff and k-meshes, with no correction. The electrons' responses are plain r²SCAN's. The spectrum is of independent electrons on a finer mesh, with the empty bands raised by HSE06's shift. Tauc's line is fitted where α is 30,000 to 200,000 per cm, and no gap is given where it ends well below the cells' lowest transitions. The index is at 633 nm, from ε∞ in a finite field, with that spectrum's dispersion.", "check_against_measurements": {"summary": "Against measurements on dense films and bulk glasses of oxides and oxynitrides, this method's mean error, and its root-mean-square error in a change, were: density 1% low and 5% (45 cases); Young's modulus 18% low and 21% (29 cases); index 1% high and 3% (34 cases); dielectric constant κ 3% low and 37% (76 cases); Tauc gap 13% low and 23% (31 cases, and 1 with no value). Over amorphous materials of all sorts, they were 1% high and 2% for 50 bond lengths, and 1% high and 13% for 53 coordination numbers. No formation energy or thermal conductivity was compared.", "properties": {"density": {"bar": "met", "least_change_taken_as_resolved": "12%"}, "Young's modulus": {"bar": "missed, with an error in a change of 21% (23% among films), against a bar of 11% and 64% for predicting no change", "least_change_taken_as_resolved": "26%"}, "refractive index": {"bar": "missed, with an error in a change of 4.1% among films, against a bar of 3.5% and 19% for predicting no change", "least_change_taken_as_resolved": "7%"}, "dielectric constant κ": {"bar": "missed, with an error in a change of 37% (45% among films), against a bar of 15% and 90% for predicting no change", "least_change_taken_as_resolved": "57%"}, "Tauc gap": {"bar": "missed, with an error in a change of 23%, against a bar of 9% and 39% for predicting no change", "least_change_taken_as_resolved": "26%"}, "mean bond length": {"bar": "missed, with an error in a change of 2.7% among films, against a bar of 2% and 22% for predicting no change", "least_change_taken_as_resolved": "4%"}, "mean coordination number": {"bar": "missed, with an error in a change of 13% (15% among films), against a bar of 10% and 69% for predicting no change", "least_change_taken_as_resolved": "17%"}}}, "density_g_per_cm3": {"mean": 4.233, "standard_error": 0.039, "cells": 6}, "youngs_modulus_gpa": {"mean": 168.455, "standard_error": 4.748, "cells": 6}, "refractive_index": {"mean": 1.742, "standard_error": 0.004, "cells": 4}, "static_dielectric_constant": {"mean": 9.719, "standard_error": 0.247, "cells": 4}, "tauc_gap_ev": {"mean": 5.908, "standard_error": 0.052, "cells": 4}, "mean_coordination": {"mean": 4.855, "standard_error": 0.028, "cells": 6}, "mean_bond_length_angstrom": {"mean": 1.863, "standard_error": 0.002, "cells": 6}, "formation_energy_ev_per_atom": {"mean": -3.296, "standard_error": 0.005, "cells": 6}, "reuss_lower_bound_on_youngs_modulus_gpa": 158.039, "neighbours": {"Al": {"O": {"number": 4.603, "median_distance_angstrom": 1.81}}, "Hf": {"O": {"number": 6.567, "median_distance_angstrom": 2.116}}, "O": {"Al": {"number": 2.566, "median_distance_angstrom": 1.81}, "Hf": {"number": 0.538, "median_distance_angstrom": 2.116}}}, "spectrum": {"note": "Near and below the gap it includes the defect states that so fast a quench leaves.", "photon_energy_ev": [4.9, 5.4, 5.9, 6.4, 6.9, 7.4, 7.9, 8.4, 8.9], "epsilon_2": [0.0, 0.006, 0.042, 0.155, 0.375, 0.907, 1.388, 1.727, 1.942]}, "notes_on_the_results": {"remarks": ["HSE06's highest filled and lowest empty levels at Γ, which may be a defect's, lie 5.28, 5.16, 5.19, 5.45 eV apart in the cells. It puts the six levels on each side of the gap 1.20 eV further apart, on average, than r²SCAN does.", "Tauc's line is fitted to the cells' mean r²SCAN spectrum of independent electrons, raised by that much, where α is 30,000 to 200,000 cm⁻¹. α first reaches 10,000 cm⁻¹ at 6.10 eV and 100,000 cm⁻¹ at 7.15 eV.", "The cells' own indices are 1.744, 1.754, 1.736, 1.736, and those cells' mean density is 4.228 g/cm³."]}, "run_times": ["melt and quench on the learned potential PET-MAD-S 1.6, 3 runs (100 atoms): 2,833 to 3,027 s each on 4 vCPUs (Intel Xeon).", "r²SCAN+rVV10 relaxation in VASP, 6 runs (100 atoms): 230 to 399 s each on 16 vCPUs (AMD EPYC, Intel Xeon).", "r²SCAN response to a field in VASP, 4 runs (100 atoms): 511 to 1,479 s each on 16 vCPUs (AMD EPYC, Intel Xeon).", "r²SCAN+rVV10 force constants in VASP, 4 runs (100 atoms): 363 to 513 s each on 16 vCPUs (AMD EPYC, Intel Xeon).", "r²SCAN+rVV10 elastic constants in VASP, 6 runs (100 atoms): 562 to 718 s each on 16 vCPUs (AMD EPYC, Intel Xeon).", "HSE06 levels in VASP, 4 runs (100 atoms): 101 to 160 s each on 16 vCPUs (AMD EPYC, Intel Xeon).", "r²SCAN optical spectrum in VASP, 4 runs (100 atoms): 309 to 583 s each on 16 vCPUs (AMD EPYC, Intel Xeon).", "melt and quench on the learned potential PET-MAD-S 1.6 (with VASP's single points, to correct its pressure), 3 runs (100 atoms): 6,148 to 6,723 s each on 4 vCPUs (AMD EPYC)."]}